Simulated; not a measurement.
{"formula": "ZnZrNb2O8", "space_group": "P2", "property": "point defect", "of": {"defect": "V on Zr's site"}, "method": {"name": "HSE06 supercell at one k-point, with the atoms held where r²SCAN left them after a search in PBEsol, and corrected for its size", "program": "VASP 6.6.1, with our DFT code for the band gap and the permittivities, and pydefect 0.10.1 for the correction", "known_error": "Twelve levels of V to Ni in five semiconductors, none an oxide or halide, lay 0.2 eV too near the valence band on average and up to 0.75."}, "notes": ["Charges from +1 to −3 were calculated, in a supercell of 96 atoms whose images lie 11.2 Å apart. There, at one mean-value k-point, away from Γ, VASP relaxed 25 defect structures with PBEsol, and then, with r²SCAN, the best at each charge that the defect held. A relaxation stops, often at its first step in the second functional, once it is predicted to gain under 4 meV more in the first or 8 meV in the second, and that gain is counted. One that runs out of steps may have up to 50 meV left. The size correction (after Kumagai and Oba) uses a static permittivity of 22 to 45 by axis.", "VASP then ran HSE06 on five of the defect's structures and on the perfect cell, with the atoms held. Those are the states that were stable in r²SCAN or might become so, with any other spin that lay lowest in PBEsol but that neither of the two could hold, and the hybrid hasn't tested any other charge. The valence-band top is the perfect cell's highest level, moved by r²SCAN's step from its k-point to the true top, and the gap of 4.9 eV is HSE06's by our DFT code.", "Where V has a partly filled d or f shell, its levels are less sure, since its structures and spins come from semilocal functionals, and a hybrid too can misplace such a shell.", "Only the nearest neighbours are listed, so longer bonds may be left out.", "In such a compound of Nb, HSE06's gap may be too wide as well as too narrow, and the levels' depths err with it.", "The remaining notes are on the crystal's structure and ground state.", "In a wide-gap oxide of Ti, V, Nb, Ta, Mo or W, the gap in r²SCAN is typically 0 to 15% below the measured edge of absorption, by our tests."], "caution": "Some of these results are doubtful; see the notes after them.", "structure": {"cell": {"a": 4.822, "b": 5.733, "c": 5.06, "beta": 91.12}, "sites": [["Zn", "1a", 0, 0, 0], ["Zr", "1b", 0, 0.3766, 0.5], ["Nb", "1c", 0.5, 0.5244, 0], ["Nb", "1d", 0.5, 0.8899, 0.5], ["O", "2e", 0.233, 0.0843, 0.3406], ["O", "2e", 0.2424, 0.3191, 0.838], ["O", "2e", 0.2771, 0.5901, 0.3168], ["O", "2e", 0.285, 0.8039, 0.8114]], "relaxed_in": "r²SCAN", "starting_structure": "a calculated one from the Materials Project"}, "values": {"host_band_gap_eV": 4.86, "stable_charges": [1, 0, -1, -2], "transition_levels": [{"charges": "+1/0", "above_valence_band_eV": 1.84, "below_conduction_band_eV": 3.01}, {"charges": "0/-1", "above_valence_band_eV": 2.52, "below_conduction_band_eV": 2.33}, {"charges": "-1/-2", "above_valence_band_eV": 4.17, "below_conduction_band_eV": 0.69}]}, "ground_state": {"method": "r²SCAN", "program": "our DFT code", "energy_above_hull_meV_per_atom": 17, "magnetic_order": "none"}, "notes_on_the_results": {"notes": ["As the Fermi level rises through the gap, the defect's charge goes from +1 to 0, then −1, then −2. (+1/0) lies 1.84 eV above the valence-band top and 3.01 eV below the conduction-band bottom. (0/−1) lies 2.52 eV above the valence-band top and 2.33 eV below the conduction-band bottom. (−1/−2) lies 4.17 eV above the valence-band top and 0.69 eV below the conduction-band bottom.", "Counting from the valence-band top, the study from r²SCAN's energies, in the same gap, has (+1/0) at 2.43 eV; (0/−1) at 2.90 eV; (−1/−2) at 4.00 eV.", "At a charge of +1, it has 6 O at 1.77 to 2.11 Å, where Zr had 6 O at 2.05 to 2.18 Å. At a charge of 0, with one unpaired electron and 89% of the atoms' spin on one V, it has 6 O at 1.79 to 2.08 Å, where Zr had 6 O at 2.05 to 2.18 Å. At a charge of −1, with two unpaired electrons and 92% of the atoms' spin on one V, it has 6 O at 1.99 to 2.03 Å, where Zr had 6 O at 2.05 to 2.18 Å. At a charge of −2, with three unpaired electrons and 83% of the atoms' spin on one V, it has 6 O at 2.03 to 2.10 Å, where Zr had 6 O at 2.05 to 2.18 Å.", "In HSE06 some of the charge is in a band at a charge of −3, so that state is left out.", "At a charge of +1, HSE06 leaves a force of 0.8 eV/Å, net of any in the perfect cell, on an atom, so that state might gain up to some tenths of an eV by relaxing."]}, "run_times": {"this_property": ["Our DFT code, r²SCAN single point (12 atoms, 72 k-points): 16 s on 4 vCPUs (Intel Xeon Platinum 8259CL).", "Our DFT code, HSE06 single point with band energies (12 atoms, 40 k-points, bands at 6 k-points): 50 s on 16 vCPUs (AMD EPYC).", "Our DFT code, r²SCAN single point with band energies (12 atoms, 144 k-points, bands at 4 k-points): 14 s on 4 vCPUs (AMD EPYC).", "Our DFT code, r²SCAN DFPT Γ-point phonons, permittivity and Born charges with their ground state (12 atoms, 72 k-points, further k-points of its own for the field's response): 29 s on 16 vCPUs (AMD EPYC).", "pydefect, finite-size charge corrections, 31 runs: 1 to 3 s each on 4 vCPUs (AMD EPYC), summing to 76 s.", "Its runs, timed or not, include those on the perfect crystal, and the semilocal search for the defect's structures."]}}